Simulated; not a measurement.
{"formula": "Ba3TeO4Br2", "space_group": "Amm2", "property": "electric field gradients and quadrupole couplings", "method": {"name": "r²SCAN+rVV10", "program": "dft", "known_error": "In our tests on 74 crystals, 83 quadrupole couplings of various elements lay typically 10% from the measured ones, and within 25% four times in five, though small ones can be far off."}, "notes": ["The gradients are for atoms at rest. Vzz is the tensor's principal value of largest size. A coupling is the size of eQVzz/h, for the isotope's tabulated quadrupole moment Q (Stone, IAEA, INDC(NDS)-0833, 2021). A site's number counts its element's sites in the structure's order.", "Spin–orbit coupling is left out, which can move the gradients at and beside Te. In our tests it moved some heavy elements' by next to nothing, and Bi's in Bi₂Se₃ by over half.", "The remaining notes are on the crystal's structure and ground state.", "The gap in r²SCAN+rVV10 is typically 20 to 30% too narrow, by our tests."], "structure": {"cell": {"a": 5.886, "b": 5.886, "c": 13.584}, "sites": [["Ba", "2a", 0, 0, 0], ["Ba", "2a", 0, 0, 0.2971], ["Ba", "2b", 0.5, 0, 0.5069], ["Te", "2b", 0.5, 0, 0.8383], ["Br", "2a", 0, 0, 0.6344], ["Br", "2b", 0.5, 0, 0.1437], ["O", "8f", 0.2774, 0.2233, 0.8913]], "relaxed_in": "r²SCAN+rVV10", "starting_structure": "a calculated one, made by putting other elements into a structure from the Materials Project or the Crystallography Open Database and relaxing it with the learned potential PET-OMat"}, "values": {"sites": {"Ba1": {"Vzz_1e21_V_per_m2": -7.2, "asymmetry": 0.18, "isotope": "137Ba", "quadrupole_coupling_size_MHz": 41.1, "highest_NQR_line_MHz": 20.7}, "Ba2": {"Vzz_1e21_V_per_m2": 15.7, "asymmetry": 0.17, "isotope": "137Ba", "quadrupole_coupling_size_MHz": 89.7, "highest_NQR_line_MHz": 45.1}, "Ba3": {"Vzz_1e21_V_per_m2": 6.47, "asymmetry": 0.1, "isotope": "137Ba", "quadrupole_coupling_size_MHz": 36.9, "highest_NQR_line_MHz": 18.5}, "Te": {"Vzz_1e21_V_per_m2": -40.1, "asymmetry": 0.0}, "Br1": {"Vzz_1e21_V_per_m2": -4.08, "asymmetry": 0.69, "Vzz_axis": "along a", "isotope": "79Br", "quadrupole_coupling_size_MHz": 30.5, "highest_NQR_line_MHz": 16.4}, "Br2": {"Vzz_1e21_V_per_m2": 5.22, "asymmetry": 0.13, "Vzz_axis": "along a", "isotope": "79Br", "quadrupole_coupling_size_MHz": 39.0, "highest_NQR_line_MHz": 19.6}, "O": {"Vzz_1e21_V_per_m2": 9.9, "asymmetry": 0.45, "isotope": "17O", "quadrupole_coupling_size_MHz": 6.13, "highest_NQR_line_MHz": 1.77}}}, "ground_state": {"method": "r²SCAN+rVV10", "program": "dft", "energy_above_hull_meV_per_atom": 19, "magnetic_order": "none"}, "notes_on_the_results": {"notes": ["By Löwdin's projections, Br1's p orbital along the axis of Vzz holds 1.83 electrons, and the two across it 1.80 each on average; Br2's p orbital along the axis of Vzz holds 1.79 electrons, and the two across it 1.83 each on average. These counts move charge from anions to cations, so they compare only between sites with like neighbours, and to about 0.03 electron. In our tests an imbalance of under 0.2 electron followed the gradient poorly."]}, "run_times": {"this_property": ["r²SCAN+rVV10 single point with electric field gradients (10 atoms, 200 k-points): 33 s on 4 vCPUs (Intel Xeon).", "r²SCAN+rVV10 single point (10 atoms, 200 k-points): 34 s on 4 vCPUs (Intel Xeon).", "Together these used 4.5 vCPU-minutes."]}}